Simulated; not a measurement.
{"formula": "CdBeTe2", "space_group": "Pmc2_1", "property": "band gap", "method": {"name": "HSE06, without phonons or spin–orbit coupling, but for the values that name the coupling", "program": "dft", "known_error": "In our tests on 150 semiconductors to which it gave 1 to 4 eV, HSE06 missed the measured gap by 0.3 eV on average, and was up to about 1 eV too narrow in ionic ones."}, "notes": ["The change that spin–orbit coupling makes to the gap is from HSE06 made self-consistent with it.", "In our tests on 16 gaps under 4 eV, HSE06 with the coupling was 0.2 eV narrower than measured on average, and it can be 1 eV narrower in an ionic crystal.", "Coordinates of k are in the reciprocal axes of the conventional cell."], "structure": {"cell": {"a": 4.213, "b": 7.512, "c": 7.067}, "sites": [["Cd", "2a", 0, 0.1721, 0], ["Be", "2b", 0.5, 0.343, 0.4931], ["Te", "2a", 0, 0.1895, 0.3964], ["Te", "2b", 0.5, 0.3661, 0.8405]], "relaxed_in": "r²SCAN+rVV10", "starting_structure": "a calculated one from the Alexandria database"}, "values": {"band_gap_eV": 2.31, "gap_type": "indirect", "valence_top_at": "Γ", "conduction_bottom_at": "zone-boundary point k = (0.5, 0.5, 0)", "least_direct_gap_eV": 2.46, "least_direct_gap_at": "Γ", "band_gap_with_spin_orbit_eV": 2.09, "least_direct_gap_with_spin_orbit_eV": 2.23}, "ground_state": {"method": "r²SCAN+rVV10", "program": "dft", "energy_above_hull_meV_per_atom": 40, "band_gap_eV": 1.89, "band_gap_with_spin_orbit_eV": 1.7, "magnetic_order": "none"}, "notes_on_the_results": {"notes": ["The remaining notes are on the crystal's structure and ground state.", "Another structure of this formula, one built by analogy in space group I-42d, lies 22 meV per atom below the crystal."]}, "run_times": {"this_property": ["HSE06 single point with band energies (8 atoms, 54 k-points, bands at 5 k-points): 26 s on 16 vCPUs (AMD EPYC).", "HSE06 single point (8 atoms, 16 k-points): 9 s on 16 vCPUs (AMD EPYC).", "HSE06+SOC single point (8 atoms, 16 k-points): 51 s on 16 vCPUs (AMD EPYC).", "Together these used 23 vCPU-minutes."]}}